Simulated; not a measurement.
{"formula": "Cu2MgSiSe2S2", "space_group": "Fmm2", "property": "spin–orbit splittings at the band edges", "method": {"name": "r²SCAN with spin–orbit coupling", "program": "dft", "known_error": "In our tests on 11 semiconductors with no atom heavier than tellurium, r²SCAN's split-off energies were typically 5% under the measured ones (in Carrier and Wei, arXiv:cond-mat/0403409), while its gaps are usually too narrow, and its spin splittings have had only one test against measurement (Sakano et al., arXiv:1205.3005)."}, "notes": ["The bands, and so the gap, were made self-consistent with spin–orbit coupling, with no atom moved.", "The remaining notes are on the crystal's structure and ground state.", "r²SCAN puts Cu's and Ag's filled d levels too high, so such a compound's gap is typically 0.6 to 1.1 eV too narrow, and can close."], "structure": {"cell": {"a": 7.812, "b": 7.831, "c": 10.549}, "sites": [["Cu", "8b", 0.25, 0.25, 0], ["Mg", "4a", 0, 0, 0.2232], ["Si", "4a", 0, 0, 0.7327], ["Se", "8c", 0, 0.2318, 0.8638], ["S", "8d", 0.2214, 0, 0.61]], "relaxed_in": "r²SCAN", "starting_structure": "a calculated one from the Open Quantum Materials Database"}, "values": {"r²SCAN_gap_without_the_coupling_eV": 1.67, "r²SCAN_gap_with_the_coupling_eV": 1.66, "valence_top_at": "Γ", "conduction_bottom_at": "Γ", "valence_spin_splitting_meV": 3, "valence_spin_splitting_coefficient_α_eV_Å": 0.1, "conduction_spin_splitting_meV": 0, "conduction_spin_splitting_coefficient_α_eV_Å": 0.11}, "ground_state": {"method": "r²SCAN", "program": "dft", "energy_above_hull_meV_per_atom": 25, "magnetic_order": "none"}, "notes_on_the_results": {"notes": ["Without the coupling, neither edge is a threefold level that lies clear of the other bands, so no split-off energy is given.", "Spins at the valence edge: the band's two branches lie 3.0 meV apart. The edge lies 0.017 Å⁻¹ from Γ, where time reversal makes them meet, and under 1 meV higher than the band there. Near Γ they part by 2αk, with a linear coefficient α of 0.10 eV Å along [0 1 0] and next to nothing across it. The spins keep mostly to one axis, along [1 0 0]. Their component along it makes up 92% of their squared length, with each direction of k weighted by its splitting squared.", "Spins at the conduction edge: the band's two branches lie within 1 meV of each other. Near Γ they part by 2αk, with a linear coefficient α of 0.11 eV Å along [0 1 0], 0.05 along [1 0 0], and next to nothing at right angles to both. The spins circle round the point at right angles to k, in Rashba's pattern. Their component along any one axis makes up at most 79% of their squared length, with each direction of k weighted by its splitting squared."]}, "run_times": {"this_property": ["r²SCAN+SOC single point with band energies (8 atoms, 4×4×4 k-mesh, with a search for the band edges): 79 s on 16 vCPUs (AMD EPYC)."]}}